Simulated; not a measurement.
{"formula": "Y2Rh3CuGa4", "space_group": "P-4m2", "property": "electric field gradients and quadrupole couplings", "method": {"name": "r²SCAN", "program": "dft", "known_error": "In our tests on 74 crystals, 83 quadrupole couplings of various elements lay typically 10% from the measured ones, and within 25% four times in five, though small ones can be far off."}, "notes": ["The gradients are for atoms at rest. Vzz is the tensor's principal value of largest size. A coupling is the size of eQVzz/h, for the isotope's tabulated quadrupole moment Q (Stone, IAEA, INDC(NDS)-0833, 2021). A site's number counts its element's sites in the structure's order."], "values": {"sites": {"Y": {"Vzz_1e21_V_per_m2": 5.63, "asymmetry": 0.0}, "Rh1": {"Vzz_1e21_V_per_m2": -3.23, "asymmetry": 0.0}, "Rh2": {"Vzz_1e21_V_per_m2": -4.54, "asymmetry": 0.06}, "Cu": {"Vzz_1e21_V_per_m2": 2.2, "asymmetry": 0.0, "Vzz_axis": "along c", "isotope": "63Cu", "quadrupole_coupling_size_MHz": 11.7, "highest_NQR_line_MHz": 5.85}, "Ga1": {"Vzz_1e21_V_per_m2": -4.85, "asymmetry": 0.0, "isotope": "69Ga", "quadrupole_coupling_size_MHz": 20.0, "highest_NQR_line_MHz": 10.0}, "Ga2": {"Vzz_1e21_V_per_m2": -4.74, "asymmetry": 0.0, "isotope": "69Ga", "quadrupole_coupling_size_MHz": 19.6, "highest_NQR_line_MHz": 9.79}, "Ga3": {"Vzz_1e21_V_per_m2": 6.18, "asymmetry": 0.75, "isotope": "69Ga", "quadrupole_coupling_size_MHz": 25.6, "highest_NQR_line_MHz": 13.9}}}, "structure": {"cell": {"a": 3.991, "c": 10.96}, "sites": [["Y", "2g", 0, 0.5, 0.2562], ["Rh", "1a", 0, 0, 0], ["Rh", "2g", 0, 0.5, 0.6405], ["Cu", "1b", 0.5, 0.5, 0], ["Ga", "1c", 0.5, 0.5, 0.5], ["Ga", "1d", 0, 0, 0.5], ["Ga", "2g", 0, 0.5, 0.8678]], "relaxed_in": "r²SCAN", "starting_structure": "a calculated one from the Alexandria database"}, "ground_state": {"method": "r²SCAN", "program": "dft", "energy_above_hull_meV_per_atom": 62, "magnetic_order": "none"}, "notes_on_the_results": {"notes": ["By Löwdin's projections, Cu's d orbitals hold 9.68 electrons, and dxy + dx²−y² − (dxz + dyz)/2 − dz² is −0.01, with z along the axis of Vzz. These counts move charge from anions to cations, so they compare only between sites with like neighbours, and to about 0.03 electron. A positive imbalance makes Vzz more positive, but uneven p orbitals, which aren't counted, often outweigh it.", "At Y, Rh1, Rh2, Ga1, Ga2 and Ga3, a coarser mesh of k-points may change the gradient by up to a quarter, or by 0.04 × 10²¹ V/m² where it is small."]}, "run_times": {"this_property": ["r²SCAN single point with electric field gradients (10 atoms, 2,250 k-points): 39 s on 16 vCPUs (Intel Xeon).", "r²SCAN single point with electric field gradients (10 atoms, 968 k-points): 29 s on 4 vCPUs (AMD EPYC).", "r²SCAN single point (10 atoms, 486 k-points): 27 s on 4 vCPUs (AMD EPYC).", "Together these used 14 vCPU-minutes."]}}